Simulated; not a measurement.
{"formula": "Ti2AuGa", "space_group": "P4/mmm", "property": "altermagnetism and spin splitting", "method": {"name": "r²SCAN", "program": "dft", "known_error": "Its classing of a given order agreed with a second analysis for all 137 antiferromagnets in our tests, so it is as sure as the calculated order and structure."}, "notes": ["The values leave out spin–orbit coupling.", "The remaining notes are on the crystal's structure and ground state.", "r²SCAN can give a metal moments that are too large, or that the real one lacks, and can choose the wrong order."], "caution": "The crystal's structure or ground state is in some doubt; see the notes after the results.", "values": {"is_altermagnet": false, "largest_spin_moment_within_a_sphere_μB": 0.73}, "structure": {"cell": {"a": 2.887, "c": 7.811}, "sites": [["Ti", "2g", 0, 0, 0.2566], ["Au", "1c", 0.5, 0.5, 0], ["Ga", "1d", 0.5, 0.5, 0.5]], "relaxed_in": "r²SCAN", "starting_structure": "a calculated one from the Alexandria database"}, "ground_state": {"method": "r²SCAN", "program": "dft", "energy_above_hull_meV_per_atom": 20, "magnetic_order": "antiferromagnetic", "kind_of_order_is_decided_in_this_method": false}, "notes_on_the_results": {"notes": ["In the calculated order, spins are parallel out to 3.80 Å, and opposed in all of the Ti–Ti pairs at 4.01 Å and in none at 4.08 Å. The real crystal's pattern can be another.", "It isn't an altermagnet, since a translation takes one spin's atoms to the other's, which makes the two spins' bands the same at every k-point. None of the orders that were searched is one.", "The remaining notes are on the crystal's structure and ground state.", "The magnetic order is undecided, since the lowest states are too close to rank with confidence."]}}